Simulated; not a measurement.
{"formula": "Ta5W", "space_group": "P4/mmm", "property": "optical response and colour of a metal", "method": {"name": "r²SCAN", "program": "dft", "known_error": "In our tests on 21 metals, its reflectance near 633 nm missed the measured one by 4 percentage points in the median, but by 19 to 28 in copper, TiN and AuAl₂, and in an earlier test by 38 in VN."}, "notes": ["The spectrum is that of independent particles, without local fields or spin–orbit coupling. The free electrons' damping isn't calculated, but taken as 0.1 eV. The transitions between bands are smeared by 0.1 eV, and their lifetimes, which would smooth peaks and dips, are left out.", "A reflectance is a flat surface's at normal incidence, and the colour is that of its mirror reflection in daylight. They and ε are means over polarisations. The film is free-standing and has that mean ε, and the sunlight is AM1.5G. The sphere is far smaller than the wavelength, and a value for a range is a mean over photon energy. The dip is the lowest clear local minimum from 390 to 750 nm, and its place is only rough.", "The lowest plasmon is taken as the first energy at which ε₁ rises through zero with an ε₂ under 2, or under 5 if that zero is sharp. The strongest peak of energy loss can lie far higher. Over 8 eV ε₁ often grazes zero, so the plasmon can be many eV wide, and another zero could have counted. Its energy hasn't been tested against measurement."], "structure": {"cell": {"a": 3.269, "c": 9.903}, "sites": [["Ta", "1a", 0, 0, 0], ["Ta", "2g", 0, 0, 0.341], ["Ta", "2h", 0.5, 0.5, 0.1673], ["W", "1d", 0.5, 0.5, 0.5]], "relaxed_in": "r²SCAN", "starting_structure": "a calculated one from the Alexandria database"}, "values": {"unscreened_plasma_energy_of_free_electrons_eV": 7.32, "least_unscreened_plasma_energy_over_polarisations_eV": 5.79, "polarisation_of_plasmon_and_onset": "across c", "lowest_plasmon_eV": 22.71, "interband_onset_eV": null, "reflectance_percent": {"450 nm": 46, "550 nm": 44, "633 nm": 47, "650 nm": 48}, "permittivity_at_633_nm": {"ε1": -0.74, "ε2": 12}, "dip_in_reflectance": {"wavelength_nm": 550, "reflectance_percent": 44}, "interband_ε2": {"0.5 eV": 84, "0.75 eV": 30, "1 eV": 12, "1.25 eV": 7.7, "1.5 eV": 8.3, "2 eV": 12, "3 eV": 16, "5 eV": 15}, "plasmonic_quality_−ε1/ε2_at_633_nm": 0.06, "colour_CIELAB": {"L*": 72, "a*": 2, "b*": -1, "C*": 3}, "sunlight_absorbed_by_an_opaque_piece_percent": 34, "daylight_through_a_10_nm_film_percent": 33, "width_of_hyperbolic_range_eV": 0.0, "absorption_of_a_small_sphere_in_water_um2_per_um3": {"400 to 700 nm": 15, "700 to 1350 nm": 5.7}, "mean_interband_ε2_from_800_to_2500_nm": 22}, "ground_state": {"method": "r²SCAN", "program": "dft", "energy_above_hull_meV_per_atom": 14, "magnetic_order": "none"}, "notes_on_the_results": {"notes": ["The free electrons' plasma energy is 7.32 eV (8.0 across c and 5.8 along c). The plasmon is given for light polarised across c, where the crystal conducts best. That polarisation's ε₁ first rises through zero at 2.02 eV, but with an ε₂ of 12 that is too damped to count as a plasmon. The lowest zero that is sharp, or has little loss, is the plasmon at 22.71 eV.", "Up to 8 eV, the mean ε₂ of the transitions between bands has local peaks of 17 at 3.2 eV and 20 at 5.7 eV. For light polarised across c, the ε₂ of the transitions between bands is already over 1 at 0.3 eV, the lowest energy that is looked at, so no onset is given. A clear window, in which it stays under 1 just above the plasmon, is looked for only where the plasmon lies under 5 eV.", "Between 0.5 and 5 eV, a small sphere of it in water absorbs with its most prominent peak at 1.83 eV, where its cross-section for each volume is 17 μm² per μm³ and ε is −3.1 + 11i. By 5 eV that cross-section has risen further, to 29. The sphere's plasmon needs ε₁ near −3.5 and a small ε₂.", "From 5.45 eV to 5.60 eV, ε₁ is negative for one polarisation and positive for another. But to count as hyperbolic it has to be larger in size than ε₂ in both, and no such range is 0.05 eV wide. Within that stretch it comes nearest at 5.51 eV, where ε is 0.98 + 18i across c and −1.1 + 21i along c."]}, "run_times": {"this_property": ["r²SCAN single point with independent-particle optics (6 atoms, 588 k-points, 147-point k-mesh for the optics, 104 bands, k·p interpolation between the k-points): 1.7 min on 4 vCPUs (Intel Xeon)."]}}